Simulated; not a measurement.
{"formula": "Rb2CoI4", "space_group": "P2_1/m", "property": "electric field gradients and quadrupole couplings", "method": {"name": "r²SCAN+U+rVV10 (U = 2.3 eV on Co)", "program": "dft", "known_error": "In our tests on 74 crystals, none a known magnet or with a U, 83 quadrupole couplings lay typically 10% from the measured ones, but small ones can be far off, and in four salts with nearly degenerate d orbitals Fe's Mössbauer splittings were mostly 1.6 to 3 times too large."}, "notes": ["The gradients are for atoms at rest. Vzz is the tensor's principal value of largest size. A coupling is the size of eQVzz/h, for the isotope's tabulated quadrupole moment Q (Stone, IAEA, INDC(NDS)-0833, 2021). A site's number counts its element's sites in the structure's order.", "Spin–orbit coupling is left out, which can move the gradients at and beside I. In our tests it moved some heavy elements' by next to nothing, and Bi's in Bi₂Se₃ by over half.", "The gradients are those of the magnetic state, whose order, uneven filling of the orbitals or slight distortion can give a site a gradient or an asymmetry that the structure's symmetry forbids. Where it makes a site's atoms differ, the largest is given. An NQR line leaves out the hyperfine field of that order, which would split it.", "The remaining notes are on the crystal's structure and ground state.", "In our tests on five chlorides and bromides, the gap in r²SCAN with a U was up to 1.5 eV too narrow.", "With spin–orbit coupling a gap in r²SCAN+U+rVV10 is usually too narrow, so it needn't be nearer the real one than the gap without.", "r²SCAN+U+rVV10 can choose the wrong magnetic order, or give one to a crystal that really has none."], "caution": "The crystal's structure or ground state is in some doubt; see the notes after the results.", "structure": {"cell": {"a": 7.582, "b": 8.03, "c": 10.288, "beta": 109.76}, "sites": [["Rb", "2e", 0.1972, 0.25, 0.0377], ["Rb", "2e", 0.2972, 0.25, 0.5866], ["Co", "2e", 0.8014, 0.25, 0.2146], ["I", "2e", 0.5804, 0.25, 0.3607], ["I", "2e", 0.631, 0.25, 0.9459], ["I", "4f", 0.0242, 0.5056, 0.2792]], "relaxed_in": "r²SCAN+U+rVV10 (U = 2.3 eV on Co)", "starting_structure": "a measured one from the Crystallography Open Database"}, "values": {"sites": {"Rb1": {"Vzz_1e21_V_per_m2": -2.3, "asymmetry": 0.48, "isotope": "87Rb", "quadrupole_coupling_size_MHz": 7.44, "highest_NQR_line_MHz": 3.86}, "Rb2": {"Vzz_1e21_V_per_m2": -0.93, "asymmetry": 0.48, "isotope": "87Rb", "quadrupole_coupling_size_MHz": 2.99, "highest_NQR_line_MHz": 1.55}, "Co": {"Vzz_1e21_V_per_m2": 0.78, "asymmetry": 0.71, "isotope": "59Co", "quadrupole_coupling_size_MHz": 7.87, "highest_NQR_line_MHz": 1.6}, "I1": {"Vzz_1e21_V_per_m2": 27.3, "asymmetry": 0.24, "Vzz_axis": "towards a neighbouring Co", "isotope": "127I", "quadrupole_coupling_size_MHz": 453, "highest_NQR_line_MHz": 134}, "I2": {"Vzz_1e21_V_per_m2": 26.0, "asymmetry": 0.12, "Vzz_axis": "towards a neighbouring Co", "isotope": "127I", "quadrupole_coupling_size_MHz": 432, "highest_NQR_line_MHz": 129}, "I3": {"Vzz_1e21_V_per_m2": 23.1, "asymmetry": 0.06, "Vzz_axis": "towards a neighbouring Co", "isotope": "127I", "quadrupole_coupling_size_MHz": 385, "highest_NQR_line_MHz": 115}}}, "ground_state": {"method": "r²SCAN+U+rVV10", "program": "dft", "energy_above_hull_meV_per_atom": 0, "magnetic_order": "antiferromagnetic"}, "notes_on_the_results": {"notes": ["By Löwdin's projections, I1's p orbital along the axis of Vzz holds 1.76 electrons, and the two across it 1.94 each on average; I2's p orbital along the axis of Vzz holds 1.76 electrons, and the two across it 1.93 each on average; I3's p orbital along the axis of Vzz holds 1.75 electrons, and the two across it 1.92 each on average. These counts move charge from anions to cations, so they compare only between sites with like neighbours, and to about 0.03 electron. In our tests an imbalance of under 0.2 electron followed the gradient poorly.", "The remaining notes are on the crystal's structure and ground state.", "The electrons with a U may settle in several states, and this is the lowest that a search found in this cell.", "The ground state's band edges weren't searched for again with spin–orbit coupling, so its gap with that may be too wide."]}, "run_times": {"this_property": ["r²SCAN+U+rVV10 single point with electric field gradients (28 atoms, 36 k-points, spin-polarised): 98 s on 16 vCPUs (AMD EPYC).", "r²SCAN+U+rVV10 single point (28 atoms, 36 k-points, spin-polarised): 2.6 min on 16 vCPUs (AMD EPYC).", "Together these used 67 vCPU-minutes."]}}